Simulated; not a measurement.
{"step": "Al(iPr-amd)(C2H5)* → Al(iPr-amd)* + C2H5*", "abbreviations": {"iPr-amd": "N,N'-diisopropylacetamidinate, C8H17N2"}, "face": "Ni₂Al₃(10-11)", "about": "Part of a network of reactions for the thermal atomic layer deposition of Ni2Al3 on itself. The slab was cut from the crystal at rev-vdW-DF2's lattice (a = 4.023, c = 4.895 Å), and is 8.5 Å thick, with its lowest 56% of atoms held and Al outermost. In rev-vdW-DF2 it had the lowest surface energy of 27 endings of 9 low-index faces that aren't polar, each in its smallest cell, at chemical potentials midway between those of the film's equilibria with its two neighbouring solids. In rev-vdW-DF2's tests of this slab with Cl, CO and an adatom, a finer k-mesh than the energies' moved an energy of adsorption by up to 0.01 eV (0.9%), a wider cell (where the site was the same) by 0.01 eV (0.9%), and more held layers by 0.04 eV (2.9%), where the percentages are of those energies' mean size.", "method": "Plane-wave PAW DFT in our DFT code. rev-vdW-DF2 made the structures and vibrations, from starts that learned potentials proposed, and r²SCAN+rVV10, optB88-vdW and RPBE are single points on those structures. optB88-vdW is close kin to rev-vdW-DF2, so their agreement shows little, and RPBE has no dispersion, so it binds large fragments too weakly. A star marks what is adsorbed. Each fragment is alone in its cell on a clean face, where a film that grows is crowded and rough. Energies are electronic, with no zero-point energy unless they say so. The slab is Al96Ni48, with its lowest 80 atoms held, in a cell of 1.93 nm² by 27.5 Å, with a dipole correction. Its k-mesh is 2×2 shifted for structures and 3×3 for energies, which are extrapolated from a Gaussian smearing of 0.2 eV. Each energy had a search for lower electronic states. rev-vdW-DF2's also tested for a magnet, and the other methods have spin only where it found one. Wavenumbers are with the slab held still, so by the reduced mass the stretch of a bond to one of its atoms is too low, by up to about half where that atom is much the lighter. Reactants and products are each at their lowest found, and apart, from runs that aren't among those timed here. Atoms count as bonded within 1.22 times the sum of their covalent radii plus 0.1 Å, and hollows of different stacking aren't told apart.", "search": "The learned potential PET-MAD began 18 scans and 40 guesses with the bonds half made, and refined the lowest, which it also tried at 24 other places. Another learned potential climbed from 32 copies of the lowest tops. A second search began from a low pose of Al(iPr-amd)(C2H5)* that DFT had relaxed, and DFT also tried pulling that apart. DFT tried 4 of the lowest paths, and a lower one may exist. Moves between sites and conformers are taken to be faster than the step. One calculator jumped between all these structures, which is the likely cause of any warning on its trajectory's energy.", "known_errors": ["Against 15 barriers of small molecules on Ru, Rh, Ir and NiAl, derived from measurements (three are those of functionals that match molecular beams, one of them RPBE), the mean absolute error was 0.41 eV (46% of the mean size) in rev-vdW-DF2, 0.50 (55%) in r²SCAN+rVV10, 0.35 (39%) in optB88-vdW and 0.16 (18%) in RPBE. On average rev-vdW-DF2 put the 7 from the gas 0.56 eV (77%) too low, the 5 splittings on the surface 0.29 eV (31%) too low and the 3 recombinations 0.28 eV (22%) too high. In rev-vdW-DF2, 29 differences between them of over 0.2 eV (0.87 on average) were 58% off, and 86% had the right sign. So rev-vdW-DF2 missed our pass mark (0.2 eV and 25%, with differences under 50% off and 85% right in sign). RPBE met it. Trends between faces are barely tested. No measured case had a halogen, a precursor or a large ligand, or was on Mo or a silicide.", "In all 26 whole reactions that were checked against tabulated enthalpies (of metal halides, carbonyls and RuO₄), all four methods put the way from the gaseous precursor to the film too far uphill, by a mean 1.6 to 1.9 eV a molecule (47% to 57% of the mean size). Their spread doesn't show this error, and how it's shared among the steps is unknown.", "A random 162 steps were searched again on PET-MAD alone, about three times as hard and from another seed. In rev-vdW-DF2 its top was over 0.1 eV lower (about 14% of a typical barrier) in 24, and that much higher in 11. Only 10 of the lower ones were converged saddles that lead to the products, and those were at most 0.5 eV lower.", "As a test of the program alone, VASP made r²SCAN+rVV10 single points on the same structures for 1099 steps of smaller fragments without spin. Its barriers differed from our DFT code's by a mean 0.004 eV (0.6% of their mean size), and by at most 0.03."], "outcome": "On the lowest proposed path DFT found no saddle, and its start relaxed straight to the products. The top is no stationary point: DFT relaxed it with its reacting coordinates held where PET-MAD's path was highest, and with springs on any other bond within the adsorbate that was about to part.", "reaction_energy_eV": {"rev-vdW-DF2": 0.26, "r²SCAN+rVV10": 0.37, "optB88-vdW": 0.29, "RPBE": 0.24, "range": "0.13 eV, 45% of their mean size (0.11 eV without RPBE)", "signs": "agree"}, "in_rev-vdW-DF2": {"apart": {"Al(iPr-amd)(C2H5)*": "Al to 3 Al; C to 1 Al; N to 1 Al (×2)", "Al(iPr-amd)*": "Al to 3 Al; C to 1 Al; N to 1 Al (×2)", "C2H5*": "C to 1 Al"}, "along_the_path": {"top": {"eV_against_the_top_on_the_structures_mesh": 0.0, "parting_Al1–C2_Å": 2.91, "bonded": "Al to 4 Al; C to 1 Al"}, "after": {"eV_against_the_top_on_the_structures_mesh": -0.04, "parting_Al1–C2_Å": 3.23, "bonded": "Al to 4 Al; C to 1 Al"}}, "at_the_top": {"bonds_to_the_slab_Å": {"Al1–Al(s)": [2.55, 2.76, 2.84, 2.9], "C2–Al(s)": [2.06]}, "own_bonds_Å": {"C2–C5": 1.53, "Al1–C13": 2.39, "C9–C13": 1.5, "Al1–N14": 1.97, "C13–N14": 1.34, "N14–C15": 1.46, "C15–C17": 1.53, "C15–C21": 1.53, "Al1–N25": 1.97, "C13–N25": 1.34, "N25–C26": 1.46, "C26–C28": 1.53, "C26–C32": 1.53}, "bader_charge_e": "not given, as its basins were doubtful", "work_function_eV": {"clean": 3.88, "with_it": 3.16}, "largest_move_of_a_slab_atom_Å": 0.51, "wavenumbers_cm-1": "67i 33 40 48 61 64 70 79 81 90 110 118 133 144 163 204 208 215 222 231 236 249 264 278 302 384 407 414 422 426 439 479 546 563 567 605 802 814 862 869 893 895 909 919 920 926 985 1005 1006 1057 1109 1116 1126 1151 1152 1161 1187 1225 1291 1293 1325 1331 1337 1338 1341 1352 1357 1361 1391 1405 1409 1418 1420 1421 1422 1430 1432 1435 1439 1442 1449 1473 1482 2815 2852 2904 2906 2914 2918 2921 2923 2933 2943 2956 2975 2979 2980 2990 2999 3008 3008 3015 3015 3023 3057", "structure_Å": "Al1 0.00 0.00 2.07; C2 -2.42 1.60 2.37; H3 -2.66 2.68 2.44; H4 -1.59 1.48 3.08; C5 -3.61 0.78 2.86; H6 -4.55 1.06 2.33; H7 -3.46 -0.30 2.69; H8 -3.82 0.93 3.93; C9 0.66 -0.25 5.89; H10 0.58 0.71 6.41; H11 1.70 -0.59 5.97; H12 0.01 -0.97 6.40; C13 0.28 -0.10 4.44; N14 -0.39 -1.00 3.72; C15 -0.73 -2.35 4.17; H16 -0.59 -2.40 5.27; C17 -2.20 -2.66 3.88; H18 -2.40 -2.60 2.80; H19 -2.45 -3.68 4.22; H20 -2.86 -1.95 4.40; C21 0.20 -3.38 3.53; H22 0.10 -3.35 2.43; H23 1.26 -3.17 3.77; H24 -0.04 -4.40 3.87; N25 0.62 0.95 3.68; C26 1.40 2.09 4.14; H27 1.39 2.11 5.24; C28 2.86 1.96 3.69; H29 2.91 1.92 2.59; H30 3.46 2.83 4.03; H31 3.32 1.05 4.09; C32 0.76 3.39 3.65; H33 -0.26 3.50 4.04; H34 1.36 4.26 3.97; H35 0.71 3.40 2.55; Al(s) -1.27 -1.28 -0.02; Al(s) 0.76 1.72 -0.06; Al(s) -1.94 1.34 0.38; Al(s) 1.52 -0.93 0.24"}}, "notes": ["Whatever has over nine atoms other than H is in a wider cell than the rest. Each energy is taken against its own cell's clean slab.", "Another path has a saddle in rev-vdW-DF2, at +0.55 eV from this top."], "run_times": ["a search for a fragment's poses with the learned potential PET-MAD (179 atoms): 2,195 s on 16 vCPUs (AMD EPYC).", "a search for a step's saddles with the learned potential PET-MAD, 2 runs (179 atoms): 3,930 to 4,344 s each on 16 vCPUs (AMD EPYC, Intel Xeon).", "rev-vdW-DF2 search for a saddle and its ends in our DFT code, with the learned potential PET-MAD choosing the steps, 4 runs (179 atoms): 681 to 6,795 s each on 16 vCPUs (AMD EPYC, Intel Xeon).", "rev-vdW-DF2 relaxation of a slab in our DFT code (144 atoms): 128 s on 16 vCPUs (Intel Xeon).", "rev-vdW-DF2 single point on a slab in our DFT code, with a search for lower electronic states, 2 runs (144 atoms): 99 to 707 s each on 16 vCPUs (AMD EPYC, Intel Xeon).", "r²SCAN+rVV10 single point on a slab in our DFT code, with a search for lower electronic states, 2 runs (144 to 179 atoms): 380 to 866 s each on 16 vCPUs (Intel Xeon).", "optB88-vdW single point on a slab in our DFT code, with a search for lower electronic states, 2 runs (144 to 179 atoms): 102 to 162 s each on 16 vCPUs (AMD EPYC, Intel Xeon).", "RPBE single point on a slab in our DFT code, with a search for lower electronic states, 2 runs (144 to 179 atoms): 76 to 125 s each on 16 vCPUs (AMD EPYC, Intel Xeon).", "searches for saddles and their ends with a learned potential, and not DFT (179 atoms): 30 s on one shared H100.", "a run of our DFT code that needed more memory (179 atoms): 606 s on 16 vCPUs (Intel Xeon).", "rev-vdW-DF2 single point on a slab in our DFT code, with a search for lower electronic states (179 atoms): 628 s on 32 vCPUs (Intel Xeon).", "rev-vdW-DF2 force constants of an adsorbate by finite differences in our DFT code, 6 runs (179 atoms): 1,289 to 3,540 s each on 16 vCPUs (AMD EPYC, Intel Xeon)."]}